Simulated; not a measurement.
{"formula": "Al2O3", "space_group": "P2/c", "property": "spin–orbit splittings at the band edges", "method": {"name": "r²SCAN with spin–orbit coupling", "program": "dft", "known_error": "In our tests on 11 semiconductors with no atom heavier than tellurium, r²SCAN's split-off energies were typically 5% under the measured ones (in Carrier and Wei, arXiv:cond-mat/0403409), while its gaps are usually too narrow, and its spin splittings have had only one test against measurement (Sakano et al., arXiv:1205.3005)."}, "notes": ["The bands, and so the gap, were made self-consistent with spin–orbit coupling, with no atom moved.", "The crystal has an inversion, which with time reversal keeps every level twofold, so no band's spins are split.", "The remaining notes are on the crystal's structure and ground state.", "The gap in r²SCAN is typically 20 to 30% too narrow, by our tests."], "values": {"r²SCAN_gap_without_the_coupling_eV": 5.26, "r²SCAN_gap_with_the_coupling_eV": 5.26, "valence_top_at": "Γ", "conduction_bottom_at": "Γ", "valence_spin_splitting_meV": 0, "valence_spin_splitting_coefficient_α_eV_Å": 0, "conduction_spin_splitting_meV": 0, "conduction_spin_splitting_coefficient_α_eV_Å": 0}, "measured": ["Measured on Al2O3 (sapphire, R-3c): band gap 9.0 eV (300 K).", "Measured on Al2O3 (sapphire, R-3c): band gap 9.0 eV."], "structure": {"cell": {"a": 5.603, "b": 5.603, "c": 24.011, "beta": 102.69}, "sites": [["Al", "2a", 0, 0, 0], ["Al", "2e", 0, 0.2343, 0.25], ["Al", "4g", 0.1242, 0.2421, 0.125], ["Al", "4g", 0.1703, 0.2733, 0.9201], ["Al", "4g", 0.1921, 0.2646, 0.7088], ["Al", "4g", 0.3213, 0.274, 0.579], ["Al", "4g", 0.3486, 0.0104, 0.8299], ["Al", "4g", 0.3484, 0.4821, 0.329], ["Al", "4g", 0.463, 0.2309, 0.4587], ["O", "4g", 0.078, 0.0265, 0.5819], ["O", "4g", 0.084, 0.4866, 0.588], ["O", "4g", 0.1036, 0.2359, 0.3319], ["O", "4g", 0.1154, 0.2633, 0.8374], ["O", "4g", 0.2325, 0.4813, 0.2522], ["O", "4g", 0.2329, 0.0108, 0.7524], ["O", "4g", 0.2426, 0.231, 0.9976], ["O", "4g", 0.2491, 0.2302, 0.5021], ["O", "4g", 0.4164, 0.0331, 0.9126], ["O", "4g", 0.419, 0.4976, 0.9152], ["O", "4g", 0.4226, 0.2634, 0.6652], ["O", "4g", 0.4305, 0.2363, 0.1619]], "relaxed_in": "r²SCAN", "starting_structure": "a calculated one from the Alexandria database"}, "ground_state": {"method": "r²SCAN", "program": "dft", "energy_above_hull_meV_per_atom": 44, "magnetic_order": "none"}, "notes_on_the_results": {"notes": ["Without the coupling, neither edge is a threefold level that lies clear of the other bands, so no split-off energy is given.", "The remaining notes are on the crystal's structure and ground state.", "The crystal lies 44 meV per atom above another structure of this formula, a measured one (COD 2300448) in space group R-3c."]}, "run_times": {"this_property": ["r²SCAN+SOC single point with band energies (80 atoms, 18 k-points, with a search for the band edges over many further k-points): 1.7 min on 16 vCPUs (Intel Xeon)."]}}